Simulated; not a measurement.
{"formula": "Zr2AuAl3", "space_group": "R-3m", "property": "relaxed structure and formation energy", "method": {"name": "r²SCAN", "program": "our DFT code", "known_error": "On alloys and other crystals with few anions or none in our tests, it missed measured formation enthalpies by 0.05 eV per atom and volumes by 1.5% on average. Its competing phases and elements may have used any of our builds. Put on one zero, their energies agreed within 0.13 meV per atom in nine of ten, but about one magnetic run in fifty ended in another state."}, "notes": ["A learned potential took the relaxation's first steps, and DFT finished it. No distortion of lower symmetry was looked for, except any that an order of spins or orbitals brings, so the crystal may be unstable against one.", "The values with spin–orbit coupling rest on a further run, with no atom moved and the spins started along c. All the others leave it out. In our tests on six compounds, our DFT code and VASP differed by 0.01 eV per atom on average in the coupling's effect on the formation energy.", "The hull is built from a list of measured and predicted phases of these elements, in the same method. Most of those were relaxed by a learned potential and then loosely by DFT, which in a few left the potential's cell as it was.", "In our tests the cohesive energies of 22 transition metals missed by 0.4 eV per atom on average, and a compound carries its elements' errors in proportion.", "The states at the Fermi level are averaged over about 0.1 eV.", "The formation energy is relative to ω-Zr (lower in r²SCAN than its usual form), fcc Au and fcc Al.", "Our list of phases has no other structure of this formula, so none was compared."], "caution": "Some of these results are doubtful; see the notes after them.", "structure": {"cell": {"a": 5.347, "c": 12.855}, "sites": [["Zr", "6c", 0, 0, 0.3765], ["Au", "3a", 0, 0, 0], ["Al", "9d", 0.5, 0, 0.5]], "relaxed_in": "r²SCAN", "before_relaxation": {"source": "a calculated one from the Alexandria database", "space_group": "R-3m", "cell": {"a": 5.369, "c": 12.916}, "sites": [["Zr", "6c", 0, 0, 0.3767], ["Au", "3a", 0, 0, 0], ["Al", "9d", 0.5, 0, 0.5]]}}, "values": {"formation_energy_eV_per_atom": -0.683, "energy_above_hull_meV_per_atom": 0, "cohesive_energy_eV_per_atom": 4.95, "band_gap_eV": 0.0, "states_at_fermi_level_per_eV_per_atom": 0.51, "unenhanced_sommerfeld_coefficient_mJ_per_K2_per_mol_of_atoms": 1.19, "density_g_per_cm3": 7.21, "volume_Å3_per_atom": 17.68, "magnetic_order": "ferromagnetic", "kind_of_order_is_decided_in_this_method": false, "net_moment_μB_per_formula_unit": 0.76, "formation_energy_with_spin_orbit_eV_per_atom": -0.701, "band_gap_with_spin_orbit_eV": 0.0, "states_at_fermi_level_with_spin_orbit_per_eV_per_atom": 0.5, "dimensions_of_bonding": 3, "is_polar": false, "nearest_neighbours_Å": {"Au–Al": 2.64, "Zr–Al": 3.11}, "neighbours": {"Zr": "9 Al at 3.11 Å, 3 Au at 3.14 Å and 4 Zr (1 at 3.17 and 3 at 3.28 Å)", "Au": "6 Al at 2.64 Å and 6 Zr at 3.14 Å [icosahedron]", "Al": "2 Au at 2.64 Å, 4 Al at 2.67 Å and 6 Zr at 3.11 Å [icosahedron]"}, "lowest_mixture_of_other_formulas": [{"formula": "ZrAl2", "space_group": "P6_3/mmc", "share_of_atoms": 0.5, "formation_energy_eV_per_atom": -0.607, "structure_is_from": "the Materials Project"}, {"formula": "ZrAuAl", "space_group": "Pnma", "share_of_atoms": 0.5, "formation_energy_eV_per_atom": -0.689, "structure_is_from": "Alexandria"}], "energy_above_that_mixture_meV_per_atom": -36}, "notes_on_the_results": {"notes": ["The relaxed crystal is itself among the listed phases, one built by analogy with a form of Hf₂AuAl₃.", "The magnetic order is undecided, since the lowest states are too close to rank with confidence. DFT often gives a metal weak moments that the real one lacks, so this one's may not be real."]}, "run_times": {"relaxation_and_ground_state": ["The learned potential PET-MAD, first guess at the structure, which DFT may not use (6 atoms): 11 s on 4 vCPUs (AMD EPYC).", "Our DFT code, r²SCAN single point, 9 runs: from 5 s (6 atoms, 7×7×7 k-mesh, light settings) to 20 s (12 atoms, 200 k-points, spin-polarised, light settings) on 4 vCPUs, summing to 1.8 min.", "Our DFT code, r²SCAN single point, 5 runs (12 atoms, spin-polarised): from 11 s (200 k-points, light settings) to 21 s (216 k-points, light settings) on 16 vCPUs (AMD EPYC), summing to 74 s.", "Our DFT code, r²SCAN relaxation, 2 runs (spin-polarised): 7 s (6 atoms, 7×7×7 k-mesh, 5 steps) and 28 s (12 atoms, 192 k-points, 4 steps) on 16 vCPUs (AMD EPYC).", "Our DFT code, r²SCAN single point with band energies (6 atoms, 1,024 k-points, bands at 209 k-points, spin-polarised): 15 s on 16 vCPUs (AMD EPYC).", "Our DFT code, r²SCAN single point with density of states (6 atoms, 6×6×6 k-mesh, 12×12×12 k-mesh for the density of states, spin-polarised): 12 s on 16 vCPUs (AMD EPYC).", "Our DFT code, r²SCAN+SOC single point with density of states (6 atoms, 6×6×6 k-mesh, 12×12×12 k-mesh for the density of states): 44 s on 16 vCPUs (Intel Xeon).", "Together these used 56 vCPU-minutes."]}}